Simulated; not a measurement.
{"material": "A free film of polar orthorhombic (Pca2₁) Hf0.5Zr0.5O2 with (011) faces, 6 layers of cations thick, at its crystal's own lattice, with 1 × (OH⁻ added on the polarisation's positive face and H⁺ added on its negative one) in the cell", "series": ["A free film of polar orthorhombic (Pca2₁) Hf0.5Zr0.5O2 with (011) faces, at its crystal's own lattice, with 1 × (OH⁻ added on the polarisation's positive face and H⁺ added on its negative one) in the cell. What changes is the thickness.", "A free film of polar orthorhombic (Pca2₁) Hf0.5Zr0.5O2 with (011) faces, 6 layers of cations thick, at its crystal's own lattice. What changes is what cancels the polarisation's bound charge.", "A free film of a compound in the phase polar orthorhombic (Pca2₁) with (011) faces, 6 layers of cations thick, at its crystal's own lattice, with 1 × (OH⁻ added on the polarisation's positive face and H⁺ added on its negative one) in the cell. What changes is the compound."], "method": "Plane-wave PAW DFT in VASP 6.6.1, with static nuclei and a 600 eV cutoff, on a neutral periodic film of Zr6Hf6O25H2 with 14 Å of vacuum and a dipole correction. It was cut from the crystal's r²SCAN+rVV10 structure (indexed on a cell of 5.248, 5.039 and 5.061 Å at 90.0°, 90.2° and 90.0°), with a face of 5.248 × 7.142 Å at 89.9°. Hf and Zr fill alternate planes, which cross the film. Energies are on a 2×1 k-mesh that is shifted off Γ. Levels are on a 2×2 one with Γ, which can miss a band's edge, and so are HSE06's energies, as differences from r²SCAN+rVV10's. One-shot HSE06 is HSE06's energy and levels on r²SCAN+rVV10's orbitals, without self-consistency. There is no vibrational energy, substrate or electrode. The learned potential PET-MAD, with an electrostatic term of ours, relaxed 1072 arrangements of a face on 2 cuts of the crystal, with the inside held, and then 55 whole films. It also relaxed 4 starts made from the forms that like films take at another thickness or strain, in a smaller cell or in a like compound, or from its own with Hf and Zr exchanged. With steps from PET-MAD, r²SCAN+rVV10 relaxed 5 structures, and this is the lowest that keeps the phase. The others ended +0.01, +0.09, +0.26 and +0.29 eV from it. No larger cell was searched, and no other phase unless this film or a like one fell into it. Every atom was free, with no symmetry. The other functionals' values are single points on that structure and on its crystal's. By our own marks, a film keeps its phase if at most a twentieth of its middle layers' bonds break, as few are new, and as vectors they lie within 0.35 Å of the crystal's on average. A bond that moves by over 1.2 Å counts as broken.", "known_errors": ["We have no measured energy for this sort of ending.", "The crystals' ionisation energies in HSE06, one-shot or self-consistent, against 9 from photoemission on oxides and GaN: 7% off on average (our mark is 10%), and 3 are too large in size; the changes between them are 71% off (mark 50%), and 24 of 27 go the right way. This missed our marks.", "A search with twice the effort, from another seed, found a lower form, by over 0.02 J/m², in 3 of 34 films with an ending or moved ions that keep their phase. The largest gain was 0.09 J/m², or 8% of their mean surface energy.", "The records give the forms so found, but a film with no such start may have missed as much.", "With hydrogen on the faces, the levels depend on which of several nearly tied arrangements is lowest. In 33 of our first 94 watered films with several forms, those within 0.1 eV of each other differed by over 0.5 eV in the vacuum's step, and by up to 1.9 eV, or 30% of an ionisation energy.", "In PBEsol, Quantum ESPRESSO's energies for each area differ from VASP's by 1.1% on average, in 82 of our bare films.", "On average over the 306 of our bare Hf0.5Zr0.5O2 films that had both, one-shot HSE06 differs from self-consistent HSE06 by 0.2% in the energy for each area, +0.05 eV (+0.6%) in the ionisation energy and +0.13 eV (+2.4%) in the gap."], "doubts": ["Some of these results are doubtful; see the notes after them."], "thickness_at_the_crystal's_density_nm": 1.07, "r²SCAN+rVV10_phase": "Of the 53 bonds that its middle has as cut, it has broken 0, and it has made 1 new. As vectors they lie 0.14 Å from the crystal's. The coordination there is 6.7. So it keeps its phase.", "energies": {"about": "The film's energy over that of its crystal and the gases, for the area of its two faces, so it's their mean. The cell takes up 1 H2O, as free molecules at 0 K.", "surface_energy_J_per_m2": {"r²SCAN+rVV10": 1.398, "r²SCAN": 1.178, "PBEsol": 1.092, "LDA": 1.252, "one-shot HSE06": 1.087, "HSE06": 1.084, "spread_as_percent_of_the_main_value": 22}, "the_compound's_usual_phase": "monoclinic (P2₁/c)", "the_film's_energy_over_that_phase's_crystal_and_the_gases_meV_per_cation": {"r²SCAN+rVV10": 583.6, "r²SCAN": 514.0, "PBEsol": 481.1, "LDA": 531.4, "one-shot HSE06": 489.9, "HSE06": 489.1}, "its_own_crystal's_part_of_that_meV_per_cation": {"r²SCAN+rVV10": 38.7, "r²SCAN": 54.6, "PBEsol": 55.2, "LDA": 43.3, "one-shot HSE06": 66.1, "HSE06": 66.5}, "energy_of_the_change_from_the_bare_film_eV": {"for": "each pair of charges", "r²SCAN+rVV10": -3.341, "r²SCAN": -3.187, "PBEsol": -3.081, "LDA": -3.508, "one-shot HSE06": -3.008, "HSE06": -2.995, "methods_agree_on_the_sign": "yes"}}, "r²SCAN+rVV10_stress": {"about": "The film's stress beyond its crystal's, as the mean of its two faces. It's positive where a face would shrink, and x is along the cell's first axis.", "surface_stress_N_per_m": {"xx": -0.04, "yy": 3.6, "xy": 0.08}}, "r²SCAN+rVV10_polarisation": {"the_crystal's_bound_charge_by_formal_charges": "0.91 e on each face of the cell (39 μC/cm²), positive on the bottom", "opposite_charge_of_the_moved_ions_e": 1, "cations'_mean_shift_against_the_anions_along_x_y_and_the_normal_A": {"in_the_crystal": [0.016, 0.204, -0.203], "in_the_film's_middle": [0.032, 0.226, -0.209]}, "about_that_shift": "The film's is the crystal's, plus the mean change in each middle cation's offset from the centre of the 8 anions that are its nearest in the unstrained crystal.", "that_shift_in_the_middle_along_the_crystal's_as_percent_of_it": 107}, "levels_eV": {"the_top's_vacuum_over_the_bottom's": {"r²SCAN+rVV10": -1.15, "r²SCAN": -1.16, "PBEsol": -1.02, "LDA": -0.97, "HSE06": -1.31}, "about_the_edges": "Against the vacuum beside each face. The film's own edges are its last filled and first empty levels, wherever in the film they lie. The crystal's edges are those of the bulk, placed by the mean potential at the middle layers' cations, so they leave out surface states and confinement.", "the_film's_own_edges": {"r²SCAN+rVV10": {"top": {"ionisation_energy": 5.89, "electron_affinity": 1.82}, "bottom": {"ionisation_energy": 7.04, "electron_affinity": 2.97}, "gap": 4.07}, "one-shot HSE06": {"top": {"ionisation_energy": 6.64, "electron_affinity": 1.38}, "bottom": {"ionisation_energy": 7.8, "electron_affinity": 2.53}, "gap": 5.27}, "HSE06": {"top": {"ionisation_energy": 6.5, "electron_affinity": 1.43}, "bottom": {"ionisation_energy": 7.81, "electron_affinity": 2.73}, "gap": 5.08}}, "the_crystal's_edges": {"r²SCAN+rVV10": {"top": {"ionisation_energy": 6.23, "electron_affinity": 1.65}, "bottom": {"ionisation_energy": 7.38, "electron_affinity": 2.81}, "gap": 4.58}, "one-shot HSE06": {"top": {"ionisation_energy": 6.98, "electron_affinity": 1.19}, "bottom": {"ionisation_energy": 8.13, "electron_affinity": 2.34}, "gap": 5.79}, "HSE06": {"top": {"ionisation_energy": 6.89, "electron_affinity": 1.18}, "bottom": {"ionisation_energy": 8.2, "electron_affinity": 2.49}, "gap": 5.71}}, "change_in_the_crystal's_ionisation_energy_from_the_bare_film_as_the_faces'_mean": {"r²SCAN+rVV10": -0.08, "one-shot HSE06": -0.08, "HSE06": -0.07, "methods_agree_on_the_sign": "yes"}}, "r²SCAN+rVV10_structure": {"about": "Coordinations are Hoppe's effective ones, with their weighted bond lengths. An anion's charge is Bader's, with its hydrogens'. A face's anions are those down to 1.2 Å under its outer layer of cations.", "space_group_within_0.05_A": "P1", "its_cut_leaves_two_like_faces": false, "the_crystal": {"coordination": 6.8, "bond_A": 2.139, "bader_charge_e": 2.67, "anions": ["4 O on 3 cations at 2.11 Å, -1.33 e", "4 O on 4 cations at 2.18 Å, -1.34 e"]}, "layers_of_cations_from_the_top": {"coordination": [5.3, 6.8, 6.6, 6.8, 6.5, 5.6], "bond_A": [2.086, 2.147, 2.138, 2.143, 2.134, 2.083], "bader_charge_e": [2.62, 2.68, 2.66, 2.66, 2.65, 2.62]}, "spacings_between_them_A": [1.597, 1.9, 1.709, 1.989, 1.383], "their_changes_from_the_crystal's_percent": [-10.1, 5.9, -3.8, 10.9, -22.2], "each_face's_anions_and_any_foreign_ones_inside": {"top": ["1 O on 2 cations at 2.06 Å, -1.32 e", "3 O on 3 cations at 2.12 Å, -1.31 e", "1 OH on 2 cations at 2.20 Å, -0.71 e"], "bottom": ["1 O on 2 cations at 1.98 Å, -1.25 e", "3 O on 3 cations at 2.10 Å, -1.30 e", "1 OH on 1 cation at 1.94 Å, -0.63 e"]}, "cell_A": [[5.248, 0.0, 0.0], [0.018, 7.142, 0.0], [0.0, 0.0, 26.2]], "fractional_positions": {"H": "0.0061 0.4045 0.7321; 0.0514 0.8648 0.2679", "O": "0.3861 0.4728 0.7287; 0.2628 0.0027 0.7112; 0.8639 0.3854 0.7090; 0.7306 0.9610 0.7008; 0.1166 0.7156 0.6606; 0.2219 0.2538 0.6420; 0.6227 0.6470 0.6392; 0.7205 0.2197 0.6312; 0.3524 0.9631 0.5952; 0.8569 0.9013 0.5749; 0.2596 0.5111 0.5733; 0.7521 0.4688 0.5620; 0.1164 0.2219 0.5266; 0.6058 0.1320 0.5042; 0.2347 0.7623 0.5037; 0.7348 0.7209 0.4932; 0.8379 0.3813 0.4480; 0.3056 0.4711 0.4454; 0.2448 0.0215 0.4342; 0.7473 0.9739 0.4216; 0.6697 0.6209 0.3774; 0.1616 0.7396 0.3771; 0.2516 0.2550 0.3620; 0.7637 0.2437 0.3594; 0.9859 0.9532 0.2920", "Zr": "0.4481 0.7371 0.7010; 0.9587 0.4763 0.6320; 0.4568 0.2343 0.5685; 0.9566 0.9877 0.4954; 0.4646 0.7515 0.4286; 0.9980 0.4749 0.3810", "Hf": "0.5078 0.2201 0.6978; 0.0083 0.9946 0.6448; 0.5276 0.7385 0.5634; 0.0271 0.5070 0.5060; 0.5212 0.2324 0.4210; 0.0195 0.0231 0.3630"}}, "notes_on_the_results": {"doubts": ["The bare film that its change counts from lies on another cut of the crystal, so that change includes rearranging the film from one cut to the other.", "The bare film that its change counts from is only metastable, 0.51 J/m² over one that has left the phase, in r²SCAN+rVV10."]}, "run_times": ["a crystal's r²SCAN+rVV10 relaxation in VASP, with steps from PET-MAD, 5 runs (12 to 24 atoms): 246 to 776 s each on 16 vCPUs (AMD EPYC, Intel Xeon).", "a search of the faces with the learned potential PET-MAD, 6 runs (36 to 39 atoms): 347 to 718 s each on 16 vCPUs (AMD EPYC, Intel Xeon).", "a film's r²SCAN+rVV10 relaxation in VASP, with steps from PET-MAD, 12 runs (36 to 39 atoms): 300 to 2,147 s each on 16 vCPUs (AMD EPYC, Intel Xeon).", "relaxations with the learned potential PET-MAD, 5 runs (36 to 39 atoms): 31 to 69 s each on 8 vCPUs (AMD EPYC, Intel Xeon).", "a film's single points in VASP, in r²SCAN+rVV10, r²SCAN, PBEsol and the LDA, with Bader's charges by critic2, 2 runs (36 to 39 atoms): 401 to 598 s each on 16 vCPUs (AMD EPYC, Intel Xeon).", "a film's one-shot HSE06 single point in VASP, after one in r²SCAN+rVV10, 2 runs (36 to 39 atoms): 412 to 500 s each on 16 vCPUs (AMD EPYC, Intel Xeon).", "a film's HSE06 single point in VASP, after one in r²SCAN+rVV10, 2 runs (36 to 39 atoms): 2,404 to 2,465 s each on 32 vCPUs (AMD EPYC).", "a crystal's single points in VASP, in r²SCAN+rVV10, r²SCAN, PBEsol and the LDA, with Bader's charges by critic2 (12 atoms): 135 s on 8 vCPUs (AMD EPYC).", "a crystal's one-shot HSE06 single point in VASP, after one in r²SCAN+rVV10, 3 runs (12 atoms): 174 to 210 s each on 8 vCPUs (AMD EPYC).", "a crystal's HSE06 single point in VASP, after one in r²SCAN+rVV10, 3 runs (12 atoms): 929 to 1,441 s each on 32 vCPUs (AMD EPYC).", "a crystal's single points in VASP, in r²SCAN+rVV10, r²SCAN, PBEsol and the LDA, with Bader's charges by critic2, 2 runs (12 atoms): 169 to 322 s each on 16 vCPUs (AMD EPYC).", "a molecule's r²SCAN+rVV10 relaxation in VASP, and its single points in the other functionals (3 atoms): 457 s on 16 vCPUs (AMD EPYC)."]}